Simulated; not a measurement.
{"film": "amorphous InGaZnO₄ of low density (5.53 g/cm³)", "defect": "one F in place of an O", "series": "F atoms in place of O in amorphous InGaZnO₄ of low density (5.53 g/cm³), from site to site", "method": "Plane-wave PAW DFT in our DFT code, at the one k-point (¼, ¼, ¼) and at the film's own fixed lattice. r²SCAN found the structures, with the middle of a smooth cutoff at 330 eV in the searches and then at 540 eV. HSE06, DD-PBE0 and HISS are single points at those structures, at 510 eV. DD-PBE0 has 1/ε∞ = 0.292 of exact exchange, by the film's calculated ε∞, and HISS is a double range-separated hybrid. An even number of electrons was relaxed without spin, and then tested for a lower magnetic state in r²SCAN, but not in the hybrids. \"HSE06, relaxed\" is no single point, but has each structure converged again in HSE06. At each charge DFT relaxed starting structures about the site. Where a first round of those gave a form of the wanted sort, with an even number of electrons, a learned potential proposed more. The lowest form of that sort was taken, which needn't be the lowest in the cell. Where hops were searched, it then settled, step by step, into any lower minimum that it reaches with its charge kept, either over less than 0.2 eV or, if that minimum is no hop away, by a way no higher than its lowest hop. The film wasn't annealed about it. At +1 it's the ion F⁻ at the chosen O's site, or within 2.5 Å of it. At −1, r²SCAN searched for a form that traps two further electrons on metals, of which one lies within 4.2 Å of that site or of the ion. Where there is none, or the level (+1/−1) lies over the conduction edge, it's a shallow donor as far as this search shows, and any such trap is at most metastable. Its starts had the ion at or beside its site, so that form and level are for an ion that has had no time to diffuse away. Parting into a neutral vacancy and a distant ion is often lower, and is estimated apart, where both were calculated. That adds the vacancy's formation energy to that of the added ion that is its cell's lowest in r²SCAN, with no interaction or barrier. Charge 0 wasn't searched, since all three traps of one electron that we tested gave it to the band in a larger cell. A formation energy has the Fermi level at the same method's conduction edge, counts F from ½F₂ and O from ½O₂ at rest, and has Kumagai and Oba's correction for a charge's images. A level (q/q′) is the Fermi level at which those charges' lowest forms tie. Unless they say otherwise, levels are counted from the same method's conduction edge in the perfect cell, with its atoms at rest, so a positive one is in the band. The valence edge is that cell's highest filled level, and a level under it means that the holes would rather be in the band. Two charges' forms may lie at different places, and what is calculated from both then includes the energy of that move. The edges are from a 2×2×2 mesh through Γ. Electrons that spread over more than a quarter of the atoms are the band's, and give no value. Atoms' charges and spins, lengths and harmonic wavenumbers are r²SCAN's, the last with all but the defect's own atoms held. A free energy adds the ideal gases, those atoms' modes and an O₂'s spin states, less the chosen O's three modes for each O of the film that those atoms include or replace, and no other change in the film's vibrations or edges. To see whether the glass itself had relaxed, each of r²SCAN's forms was undone and relaxed, which can miss a gain. A form one hop away wasn't, and may include one. It's the end of a hop that was recorded, and others may end lower. In, Ga and Zn count as bonded to O, F or N within 2.65, 2.35 and 2.5 Å, and to Cl within 0.35 more. Two anions are bonded within 2.1 Å, or 2.3 with Cl. A metal's count of O leaves out an added O₂. Its bond to O is broken or made if it passes that length by 0.15 Å on both sides. Coordinates are in Å from the middle of the defect's anions, or from the O that has most of a lone hole, as are a form's distances to the chosen site and to other forms. The film's change leaves out any atom that is added or taken out, with its bonds.", "film's_making": "The film is modelled by 8 cubic, periodic and stoichiometric cells of 168 atoms, with no surface and no hydrogen of their own. A learned potential cooled each from a melt, at 10 K/ps from 1,900 to 700 K, in a swollen box that it then released, which left it less dense, with wider voids. r²SCAN relaxed the cells to zero pressure, though a cube keeps a shear stress of about 1 GPa, and aged them: it put a vacancy (neutral, and +2) or a proton at each O, or a hydride beside each metal atom, relaxed, undid that and relaxed again, and kept any form that was over 0.04 eV lower with no O–O or metal–metal bond. A wider search can still find lower ones. A sputtered or ALD film isn't made so, and its structure may differ.", "known_errors": "At 30 sites of ten such defects in three compositions, r²SCAN's search was repeated with up to twice the starts and other random shakes. Of their 55 forms, 51 kept their energy within 0.05 eV. The other four differed by 0.3 to 0.5 eV (20 to 35% of r²SCAN's mean gap), two each way, so a search can miss a lower form. The two that fell were among the five traps beside F or Cl, so the level (+1/−1) may well be too high, there by 0.15 eV. In cells four times as large, relaxed again in r²SCAN at the lower cutoff and with no new search, 55 formation energies moved by 0.13 eV, and 39 levels by 0.12 (root mean squares; both about 9% of that gap). Those of charged added O, of two holes and of two trapped electrons moved by up to 0.5. At the same structures, 16 r²SCAN levels differed in VASP by 0.04 eV, and 47 formation energies by 0.08 (root mean squares; 3 and 6% of that gap). From each method's conduction edge, 27 two-electron levels of added O, and of N, F or Cl in an O's place, lay on average 0.60 eV higher in r²SCAN than in the RPA with G₀W₀'s edge, and 0.42 higher in HSE06 (20 and 14% of G₀W₀'s gap). DD-PBE0's and HISS's differed from the RPA's by 2 and 4% of it (root mean squares).", "lab_check": "No energy or level of this defect in an amorphous film was compared with a measurement, so those and their trends with composition are unchecked. In crystals, the enthalpies of making ZnF₂ and GaF₃ from their metals' oxides and F₂, with O₂ given off, were compared with measured ones, at 298 K and with r²SCAN's harmonic modes. HSE06's were 2.5% off (0.05 eV for each F; a root mean square), within our bar of 0.2 eV, r²SCAN's and DD-PBE0's 3%, and HISS's 6%. In crystalline In₂O₃ and ZnO, r²SCAN's search found no form that traps further electrons. That agrees with measured films of In₂O₃ and (Mg,Zn)O, in which F is a shallow donor, though most of their F gives no carrier. HSE06's gap of amorphous InGaZnO₄ is 21% under measured ones, and DD-PBE0's and HISS's are 8 to 9% over.", "cell": {"atoms": "In24 Ga24 Zn24 O96", "side_Å": 13.19, "film's_density_g/cm³": 5.53}, "site": "cell 8, site 127 (In4), an O that was chosen at random, apart from its cell's others", "that_O_in_the_perfect_film": {"its_metals_(and_how_many_O_each_has)": "In at 2.13 Å (5 O), In at 2.16 Å (5 O), In at 2.22 Å (5 O), In at 2.34 Å (6 O)", "Bader_charge_e": -1.29, "electron's_potential_energy_over_the_mean_at_O_eV": -0.01, "atoms_within_3.5_Å_of_it_xyz": "O 0.00 0.00 0.00; In 1.41 1.08 1.17; In 1.59 -0.99 -1.07; In -1.61 0.44 -1.46; In -1.56 -0.55 1.66; O 0.04 1.24 -2.49; O 0.11 0.64 2.78; O -2.77 -0.72 -0.10; O 2.89 -0.36 0.60; O 1.82 2.46 -0.48; O -0.55 -2.38 1.91; O -2.16 1.48 1.86; O 0.52 -2.05 -2.44; Ga 0.61 2.89 -1.86"}, "cell's_gap_eV": {"r²SCAN": 1.25, "HSE06": 2.37, "DD-PBE0": 3.49, "HISS": 3.29, "HSE06, relaxed": 2.42}, "calculated_static_permittivity_in_the_correction": 11.0, "charges": [{"charge": "+1", "starting_structures": "22", "it_is": "a fluoride ion", "its_anions": [{"atom": "F", "its_metals_(and_how_many_O_each_has)": "In at 2.22 Å (4 O), In at 2.24 Å (4 O), In at 2.47 Å (4 O), In at 2.57 Å (5 O)", "Bader_charge_e": -0.81}], "from_the_chosen_site_Å": 0.13, "film's_change": {"furthest_move": "In by 0.21 Å"}, "atoms_within_3.5_Å_xyz": "F 0.00 0.00 0.00; In 1.44 1.11 1.27; In 1.65 -1.03 -1.12; In -1.84 0.55 -1.54; In -1.77 -0.47 1.81; O -0.08 1.27 -2.37; O 0.03 0.68 2.74; O -2.80 -0.52 -0.03; O 2.78 -0.36 0.59; O 1.72 2.45 -0.40; O -0.65 -2.25 1.96; O 0.38 -1.99 -2.35; O -2.24 1.58 1.92; Ga 0.51 2.95 -1.76; O 1.75 -3.01 -0.23", "its_own_atoms'_wavenumbers_cm⁻¹": [316, 280, 209], "formation_energy_eV": {"r²SCAN": -0.86, "HSE06": -0.66, "DD-PBE0": -0.22, "HISS": -0.36, "HSE06, relaxed": -0.63}, "of_which_the_images'_correction_in_r²SCAN_eV": 0.14, "to_add_for_a_free_energy_eV": {"against": "1 bar of F₂ and 0.2 bar of O₂", "100 °C": -0.06, "250 °C": -0.09, "400 °C": -0.12}}, {"charge": "−1", "starting_structures": "45, of which 20 shared their charge with a band, or had no bond to hold it", "it_is": "a fluoride ion, with two electrons trapped near it", "its_anions": [{"atom": "F", "its_metals_(and_how_many_O_each_has)": "In at 2.22 Å (3 O), In at 2.33 Å (4 O), In at 2.55 Å (4 O)", "Bader_charge_e": -0.82}], "trapped_electrons": {"of_the_highest_filled_level": "In with 3 O has 18% (and gains 0.56 e), In with 4 O has 16% (and gains 0.55 e)", "closest_of_those_metals": "In–In at 2.78 Å, against 3.06 in the perfect film"}, "from_the_chosen_site_Å": 1.92, "film's_change": {"furthest_move": "O by 1.44 Å", "move_over_0.5_Å": "4 O and 1 In", "bonds_broken": "2 In–O", "bonds_made": "1 In–O and 1 Ga–O"}, "atoms_within_3.5_Å_xyz": "F 0.00 0.00 0.00; In 1.98 -0.68 0.74; In -0.98 -1.13 -1.79; In -2.48 0.47 0.39; Ga 1.35 1.22 -2.07; O 0.75 -1.09 2.47; O 0.76 -0.44 -2.68; O 2.58 0.88 -0.74; O -1.91 -2.09 -0.19; O -2.26 0.50 -1.70; O 0.02 2.40 -1.64; O -1.89 -0.36 2.18; In -1.01 -2.23 1.69; In -0.54 0.50 3.40", "its_own_atoms'_wavenumbers_cm⁻¹": [312, 230, 198], "trapped_electrons'_Kohn–Sham_level_from_the_conduction_edge_eV": {"r²SCAN": -0.99, "HSE06": -1.72, "DD-PBE0": -2.72, "HISS": -2.34, "HSE06, relaxed": -1.73}, "formation_energy_eV": {"r²SCAN": -0.26, "HSE06": -0.51, "DD-PBE0": -0.94, "HISS": -0.67, "HSE06, relaxed": -0.52}, "of_which_the_images'_correction_in_r²SCAN_eV": 0.12, "to_add_for_a_free_energy_eV": {"against": "1 bar of F₂ and 0.2 bar of O₂", "100 °C": -0.07}}], "between_the_charges'_forms_in_r²SCAN_Å": {"+1 and −1": 2.0}, "levels_from_the_conduction_edge_eV": {"(+1/−1)": {"r²SCAN": 0.3, "HSE06": 0.08, "DD-PBE0": -0.36, "HISS": -0.16, "HSE06, relaxed": 0.06}}, "stablest_of_these_charges_at_the_conduction_edge,_before_any_hop": {"r²SCAN": "+1", "HSE06": "+1", "DD-PBE0": "−1", "HISS": "−1", "HSE06, relaxed": "+1"}, "those_methods_agree_on_it": false, "formation_energy_of_this_site's_bare_vacancy,_before_any_settling_elsewhere,_by_charge_eV": {"+2": {"r²SCAN": 4.44, "HSE06": 4.62, "DD-PBE0": 5.61, "HISS": 5.66, "HSE06, relaxed": 4.66}, "0": {"r²SCAN": 3.65, "HSE06": 3.37, "DD-PBE0": 3.45, "HISS": 3.79, "HSE06, relaxed": 3.36}}, "energy_of_filling_it_from_½F₂,_with_electrons_at_the_conduction_edge_eV": {"from charge 0 to +1": {"r²SCAN": -4.52, "HSE06": -4.03, "DD-PBE0": -3.67, "HISS": -4.15, "HSE06, relaxed": -3.99}, "from charge +2 to +1": {"r²SCAN": -5.3, "HSE06": -5.28, "DD-PBE0": -5.83, "HISS": -6.01, "HSE06, relaxed": -5.29}}, "if_it_parts_into_that_vacancy_and_a_distant_ion": {"added_ions_compared_in_this_cell": 2, "formation_energy_of_the_lowest_at_−1_eV": {"r²SCAN": -3.55, "HSE06": -3.64, "DD-PBE0": -4.17, "HISS": -4.36, "HSE06, relaxed": -3.67}, "its_sum_with_the_neutral_vacancy's_eV": {"r²SCAN": 0.1, "HSE06": -0.27, "DD-PBE0": -0.72, "HISS": -0.57, "HSE06, relaxed": -0.31}, "that_sum_over_the_searched_form_at_−1_eV": {"r²SCAN": 0.37, "HSE06": 0.24, "DD-PBE0": 0.22, "HISS": 0.1, "HSE06, relaxed": 0.22}, "level_(+1/−1)_with_that_sum,_from_the_conduction_edge_eV": {"r²SCAN": 0.48, "HSE06": 0.2, "DD-PBE0": -0.25, "HISS": -0.1, "HSE06, relaxed": 0.16}}, "repeats": [{"method": "Exact exchange with RPA correlation in our DFT code, on r²SCAN's orbitals, with a screening cutoff of 200 eV and at the same k-point and structures. The program warns of so coarse a mesh, but in one InGaZnO₄ cell a 2×2×2 one moved a level and two barriers of vacancies or H by under 0.01 eV (about 1% of a barrier). The gap and the edge are G₀W₀'s, on r²SCAN, with a 2×2×2 mesh and a screening cutoff of 100 eV, and the images' correction is r²SCAN's.", "cell's_gap_eV": 2.82, "level_(+1/−1)_from_the_conduction_edge_eV": -0.32}], "notes": ["At charge −1 the ion lies 1.9 Å from its site, so that form may be better seen as an added ion near a neutral vacancy.", "At charge −1, the film doesn't go back once the defect is undone, but in r²SCAN stays 0.14 eV over where it began.", "In r²SCAN, HSE06 and relaxed HSE06 it's a shallow donor here, unless the ion can leave its site behind, and this form at −1 is at most metastable."], "note_on_the_runs": "A run of rough relaxations has up to four, with the time of all and the steps of the longest.", "run_times": ["rough r²SCAN relaxations of a search, in our DFT code, 29 runs (168 atoms): 94 to 1,977 s each on 4 vCPUs (AMD EPYC, Intel Xeon).", "relaxations with a learned potential, and not DFT (168 atoms): 8 s on one shared H100.", "r²SCAN relaxation and single point, in our DFT code, 4 runs (168 atoms): 220 to 475 s each on 8 vCPUs (AMD EPYC, Intel Xeon).", "single points in HSE06, DD-PBE0, HISS, with the search for lower states, in our DFT code, 2 runs (168 atoms): 48 to 57 s each on one H100.", "HSE06 relaxation and single point, in our DFT code, 2 runs (168 atoms): 24 to 28 s each on one H100.", "r²SCAN force constants by finite differences, in our DFT code, 3 runs (168 atoms): 270 to 503 s each on 8 vCPUs (AMD EPYC, Intel Xeon).", "the molecule F₂ in each method, with its modes, in our DFT code (2 atoms): 455 s on 8 vCPUs (Intel Xeon).", "the molecule O₂ in each method, in our DFT code (2 atoms): 229 s on 8 vCPUs (AMD EPYC).", "single point with r²SCAN, then GW, in our DFT code (168 atoms): 52 s on one H200.", "single point with r²SCAN, then the RPA, in our DFT code, 2 runs (168 atoms): 301 to 308 s each on one H100.", "rough r²SCAN relaxations of a search, in our DFT code (168 atoms): 42 s on 8 vCPUs (AMD EPYC).", "single points in HSE06, DD-PBE0, HISS, with the search for lower states, in our DFT code (168 atoms): 68 s on one H200.", "HSE06 relaxation and single point, in our DFT code (168 atoms): 33 s on one H200.", "single points in r²SCAN, HSE06, DD-PBE0, HISS, with the search for lower states, in our DFT code (168 atoms): 132 s on one H200.", "single points in HSE06, with the search for lower states, in our DFT code (168 atoms): 52 s on one H200."]}